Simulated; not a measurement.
{"what": "the Cl 2p, Mo 3d, Al 2p and O 1s XPS lines at a defect", "defect": "interstitial Cl", "place": "2.2 Å from the electrode's outer plane at interface 1", "stack": "amorphous Al₂O₃ between Mo(110) electrodes with 6.2 more O per nm²", "series": ["XPS lines: Interstitials at interface 1, in a stack of amorphous Al₂O₃ between Mo(110) electrodes with 6.2 more O per nm², by the element"], "model": "The clean cell has 259 atoms and an area of 112 Å², with sides of 10.3 and 10.9 Å. It repeats the electrode and the oxide with no vacuum, so it's a shorted capacitor with two interfaces, whose outer planes of metal are 19.3 Å apart. The electrode is 5 atomic planes of bcc Mo(110). It has r²SCAN's lattice. The oxide has 7 O atoms beyond its formula for each interface. So thin a glass lies partly in layers along the electrodes. The learned potential PET-MAD melted the oxide and cooled it over 19 ps to its bulk's density, with springs that kept the electrode whole and the layers from mixing. r²SCAN took one of 3 such stacks, in which less space charge was frozen than in the lowest, tried 14 local disturbances on it (none of the last round lowered it by over 0.06 eV), and relaxed its atoms and period. It is one model, and a real interface has many structures. A barrier comes from a straight line through the oxide's inner potentials, extended towards the metal, though in a glass they can bend. ", "method": "XPS binding energies by ΔSCF in VASP 6.6.1, with plane waves to 420 eV and PAW potentials, in the meta-GGA r²SCAN, the meta-GGA LAK and the GGA PBEsol, each self-consistent. A binding energy is the total energy with one core electron taken from one atom, less the ground state's, with the atoms held. The valence electrons relax about the hole. The hole is spherical and has no spin, and the other core electrons are frozen, so there are no multiplets, spin–orbit splittings, satellites or widths. The structures were relaxed beforehand in our DFT code's r²SCAN. The runs have the one k-point (¼, ¼, 0), 0.2 eV of Gaussian smearing and no spin. The electron goes to the Fermi level, so the cell stays neutral. The hole's periodic images are removed by this study's own model of a Gaussian charge between grounded plates, with the oxide's calculated optical permittivity. The metal's electrons screen the hole, partly on its own atom, whose gain is counted in the bands within about 1 eV of the Fermi level. Holes are made only in the metal and within about 5.5 Å of it, since in so small a cell a further one and its images can pull the oxide's conduction band down to the Fermi level. The defect has the lowest form that a search found near its site, from starts that were built by rule or proposed by learned potentials. It's named as it was built, and its bonds show what it became. Only a few of the added and near atoms have a hole. Most near ones were picked for a bond to an added atom or for the largest change of their potential in our DFT code, so they aren't typical. The Fermi level sets its charge. Its own images are removed by that model too, with the static permittivity and a charge that is fitted to the far atoms' levels. The PAW files are Al_GW, Cl_GW, Mo_sv and O. Where mixing didn't settle, a run went on by direct minimisation, and any error from FEXCP is that first try's.", "known_errors": "Against measurements, this study's HSE06 values (r²SCAN's at metals) were off on average by 0.32 eV (28.4%) in 55 shifts of atoms at interfaces or defects (with the right sign in 50 of the 51 of 0.3 eV or more), 0.33 eV (12.1%) in 16 shifts between layers (with the right sign in 16 of the 16 of 0.3 eV or more) and 0.42 eV (42% of a typical shift of 1 eV) in 38 lines counted from another element's or from a metal's Fermi level. Our marks are 25% with nine right signs in ten for each of the first two groups, and 0.5 eV for the third. By those, the first misses. Without GeO₂'s values, whose miss led us to change Ge's PAW file, the first group was 0.29 eV (26.6%) off, and the first misses. 49 more measured values have no calculated one. A measured peak's assignment to a bonding is itself often inferred, and some were measured on another shell, as Ga's and Ge's 3d. Of the shifts in the first two groups, O's 12 were 0.50 eV (32.1%) off. As a test of the frozen core, HSE06's shifts between gas molecules were set against all-electron ΔSCF in PySCF: Cl 2p was, on average over 2 shifts, 0.04 eV (4%) too large; Mo 3d was, in one shift, 0.33 eV (7%) too large; Al 2p was, on average over 2 shifts, 0.15 eV (12%) off; O 1s was, on average over 15 shifts, 0.02 eV (1%) off. The oxide's binding energies include this model's interface dipole, and are probably too high: against 18 measurements, such stacks' barriers for electrons in our DFT code's HSE06 were 0.8 eV off on average (25%) with oxidised interfaces and 1.3 eV (42%) with stoichiometric ones, mostly too low. In r²SCAN, in two stacks on Ru, a 4 × 4 mesh of k-points lowered the metal's line by 0.12 to 0.13 eV, which can be most of a metal atom's shift, and six of the oxide's by up to 0.06 eV (6% of a shift of 1 eV). In four stacks, twice the area moved eight of the oxide's lines by −0.07 to +0.12 eV. It raised most those whose hole draws part of an electron into the oxide, as happens where the barrier is low. ", "notes": ["With the defect, 8 bonds beyond the defect's own atoms have formed or broken, so the changes include a rearrangement of the stack."], "conventions": "A shift is positive where the binding energy is higher, and counts from a layer's mean line in the clean stack: Mo 3d from that of the electrode and Al 2p and O 1s from that of the amorphous Al₂O₃. A mean line is that of the layer's regular inner atoms, with their mean initial state and the mean screening of up to three of them. In the oxide they are those 3 to 5.5 Å from the metal, which screens them more than it would a thick film, and so unevenly that this zero is uncertain by a few tenths of an eV. A shift's initial-state part is that of the core's Kohn–Sham level in the ground state, and its final-state part is the rest, which comes from how the hole is screened. Each binding energy is calculated as a difference from the same line in a gas, and put on an absolute scale by the measured Cl 2p₃/₂ at 207.22 eV in HCl (as given in Jolly, Lawrence Berkeley Laboratory report LBL-2565, 1974, on an old scale that is probably about 0.2 eV low), Mo 3d₅/₂ at 233.9 eV in Mo(C₅H₅)₂H₂ (as given in Wiebelhaus, Inorg. Chem.), Al 2p at 79.33 eV in Al(C₅H₇O₂)₃ (as given in Schaaf, Lawrence Berkeley Laboratory preprint LBL-4176, 1975, on an old scale that is probably about 0.2 eV low) and O 1s at 539.9 eV in H₂O (as given in Huang, J. Chem. Theory Comput., 20, 7990, 2024). A shift uses no measured value. Bader charges are our DFT code's, in r²SCAN, without the hole. Atoms keep their numbers in the clean stack. A depth counts from the plane that divides two layers, which an interface's own atoms can lie on either side of. Added atoms follow the last. A change is an atom's binding energy with the defect, less its own in the clean stack. Places in Å count from the defect's centre, with z across the layers.", "mean_lines_of_the_clean_stack": [{"line": "Mo 3d", "layer": "electrode", "inner_atoms": 16, "of_which_a_hole_counts_in_the_mean": 1, "shift_eV": "the zero", "Mo 3d₅/₂ binding energy from the Fermi level, eV": {"r²SCAN": 228.07, "LAK": 228.12, "PBEsol": 228.13}, "standard_deviation_of_their_initial_state_shifts_in_PBEsol_eV": 0.01}, {"line": "Al 2p", "layer": "amorphous Al₂O₃", "inner_atoms": 22, "of_which_a_hole_counts_in_the_mean": 3, "shift_eV": "the zero", "Al 2p binding energy from the Fermi level, eV": {"r²SCAN": 75.41, "LAK": 75.43, "PBEsol": 75.36}, "standard_deviation_of_their_initial_state_shifts_in_PBEsol_eV": 0.25, "part of the line that is screening by the other layers, in the continuum model, eV": -0.49}, {"line": "O 1s", "layer": "amorphous Al₂O₃", "inner_atoms": 34, "of_which_a_hole_counts_in_the_mean": 3, "shift_eV": "the zero", "O 1s binding energy from the Fermi level, eV": {"r²SCAN": 531.95, "LAK": 531.96, "PBEsol": 531.96}, "standard_deviation_of_their_initial_state_shifts_in_PBEsol_eV": 0.45, "part of the line that is screening by the other layers, in the continuum model, eV": -0.55}], "the_same_atoms_in_the_clean_stack": [{"atom": "Mo76", "place": "in the electrode's outer plane at interface 1", "bonds_angstrom": {"O248": 2.209, "O165": 2.214, "O247": 2.297, "Mo65": 2.598, "Mo50": 2.618, "Mo77": 2.651, "Mo80": 2.707, "Mo59": 2.891, "Mo49": 3.011, "Mo60": 3.245}, "bader_charge": 0.68, "Mo 3d shift, eV": {"r²SCAN": 0.23, "LAK": 0.19, "PBEsol": 0.24}, "parts_of_PBEsol's_shift_eV": {"initial_state": 0.4, "final_state": -0.16}, "Mo 3d₅/₂ binding energy from the Fermi level, eV": {"r²SCAN": 228.3, "LAK": 228.31, "PBEsol": 228.36}}, {"atom": "Al169", "place": "3.5 Å into the amorphous Al₂O₃ from the electrode's outer plane at interface 1", "bonds_angstrom": {"O168": 1.784, "O189": 1.864, "O246": 1.889, "O248": 1.896, "O144": 2.011}, "bader_charge": 2.58, "Al 2p shift, eV": {"r²SCAN": 0.16, "LAK": 0.17, "PBEsol": 0.11}, "parts_of_PBEsol's_shift_eV": {"initial_state": 0.5, "final_state": -0.39}, "Al 2p binding energy from the Fermi level, eV": {"r²SCAN": 75.57, "LAK": 75.61, "PBEsol": 75.47}, "its_gain_of_electrons_with_the_hole_in_r²SCAN": 0.09}, {"atom": "O147", "place": "3.4 Å into the amorphous Al₂O₃ from the electrode's outer plane at interface 1", "bonds_angstrom": {"Al225": 1.788, "Al174": 1.815, "Al217": 2.121, "Al201": 2.135}, "bader_charge": -1.74, "O 1s shift, eV": {"r²SCAN": 0.32, "LAK": 0.3, "PBEsol": 0.3}, "parts_of_PBEsol's_shift_eV": {"initial_state": 0.47, "final_state": -0.17}, "O 1s binding energy from the Fermi level, eV": {"r²SCAN": 532.27, "LAK": 532.26, "PBEsol": 532.26}, "its_gain_of_electrons_with_the_hole_in_r²SCAN": 0.0}], "with_the_defect": [{"place": "2.2 Å into the amorphous Al₂O₃ from the electrode's outer plane at interface 1", "new_bonds_angstrom": {"Mo76–Mo79": 3.23, "Mo76–Cl260": 2.48, "Mo78–O165": 2.18, "O165–Al217": 1.95, "Al169–Cl260": 2.49, "Al201–Cl260": 2.22}, "broken_bonds_angstrom": {"Mo72–O165": 4.3, "Mo76–O165": 3.77, "Mo76–O248": 3.06, "O147–Al201": 2.71, "O165–Al201": 3.42}, "atoms_with_a_hole": [{"atom": "Cl260", "which": "added", "place": "2.2 Å into the amorphous Al₂O₃ from the electrode's outer plane at interface 1", "bonds_angstrom": {"Al201": 2.224, "Mo76": 2.482, "Al169": 2.486}, "bond_angles_degrees": [111, 114, 135], "bader_charge": -0.85, "Cl 2p₃/₂ binding energy from the Fermi level, eV": {"r²SCAN": 199.84, "LAK": 199.89, "PBEsol": 199.86}, "its_gain_of_electrons_with_the_hole_in_r²SCAN": 0.0}, {"atom": "Mo76", "which": "bonded to the added Cl", "place": "in the electrode's outer plane at interface 1", "bonds_angstrom": {"O247": 2.469, "Cl260": 2.482, "Mo59": 2.531, "Mo50": 2.641, "Mo80": 2.673, "Mo65": 2.782, "Mo77": 2.914, "Mo49": 2.942, "Mo72": 2.957, "Mo60": 3.142, "Mo79": 3.234}, "bader_charge": 0.28, "Mo 3d shift, eV": {"r²SCAN": -0.17, "LAK": -0.2, "PBEsol": -0.14}, "parts_of_PBEsol's_shift_eV": {"initial_state": 0.03, "final_state": -0.17}, "Mo 3d₅/₂ binding energy from the Fermi level, eV": {"r²SCAN": 227.9, "LAK": 227.92, "PBEsol": 227.99}, "change_eV": {"r²SCAN": -0.39, "LAK": -0.39, "PBEsol": -0.38}, "parts_of_PBEsol's_change_eV": {"initial_state": -0.37, "final_state": -0.01}}, {"atom": "Al169", "which": "bonded to the added Cl", "place": "3.5 Å into the amorphous Al₂O₃ from the electrode's outer plane at interface 1", "bonds_angstrom": {"O168": 1.79, "O189": 1.885, "O246": 1.913, "O248": 1.974, "O144": 2.009, "Cl260": 2.486}, "bader_charge": 2.59, "Al 2p shift, eV": {"r²SCAN": -0.03, "LAK": 0.01, "PBEsol": -0.05}, "parts_of_PBEsol's_shift_eV": {"initial_state": 0.3, "final_state": -0.35}, "Al 2p binding energy from the Fermi level, eV": {"r²SCAN": 75.38, "LAK": 75.44, "PBEsol": 75.31}, "its_gain_of_electrons_with_the_hole_in_r²SCAN": 0.05, "change_eV": {"r²SCAN": -0.19, "LAK": -0.16, "PBEsol": -0.17}, "parts_of_PBEsol's_change_eV": {"initial_state": -0.19, "final_state": 0.02}}, {"atom": "O147", "which": "2.7 Å from the defect's centre", "place": "3.6 Å into the amorphous Al₂O₃ from the electrode's outer plane at interface 1", "bonds_angstrom": {"Al225": 1.761, "Al174": 1.778, "Al217": 1.941}, "bond_angles_degrees": [97, 123, 133], "bader_charge": -1.72, "O 1s shift, eV": {"r²SCAN": -0.57, "LAK": -0.59, "PBEsol": -0.5}, "parts_of_PBEsol's_shift_eV": {"initial_state": -0.55, "final_state": 0.05}, "O 1s binding energy from the Fermi level, eV": {"r²SCAN": 531.38, "LAK": 531.37, "PBEsol": 531.46}, "its_gain_of_electrons_with_the_hole_in_r²SCAN": 0.0, "change_eV": {"r²SCAN": -0.89, "LAK": -0.89, "PBEsol": -0.8}, "parts_of_PBEsol's_change_eV": {"initial_state": -1.02, "final_state": 0.22}}], "near_atoms_angstrom": {"Cl260": [0.0, 0.0, 0.0], "Al201": [0.96, 1.56, 1.26], "Mo76": [0.15, -0.66, -2.39], "Al169": [-1.56, -1.48, 1.25], "O147": [2.09, -0.9, 1.36], "O248": [-2.24, -1.31, -0.59], "O216": [-2.14, 1.53, -0.93], "O163": [0.1, 2.8, 0.47], "O144": [-2.47, 0.28, 1.55], "Al225": [1.5, -2.42, 0.7], "O247": [1.45, -2.33, -1.12], "O152": [0.53, 0.88, 2.82], "Mo72": [-0.25, 2.25, -2.05], "O246": [-0.22, -2.85, 1.12], "O189": [-1.07, -1.1, 3.03], "Al241": [-1.35, 0.74, 3.04], "Mo77": [-2.69, -0.04, -2.18]}, "PBEsol's initial-state changes of the near atoms' lines, with no hole, eV": {"Al201 2p": -0.12, "Mo76 3d": -0.37, "Al169 2p": -0.19, "O147 1s": -1.02, "O248 1s": -0.55, "O216 1s": -0.11, "O163 1s": -0.04, "O144 1s": -0.31, "Al225 2p": -0.18, "O247 1s": -0.18, "O152 1s": 0.0, "Mo72 3d": -0.14, "O246 1s": -0.24, "O189 1s": -0.29, "Al241 2p": -0.14, "Mo77 3d": 0.04}}], "agreement_of_the_functionals_on_the_changes": {"margin": 0.1, "all methods": {"on_each_atom's_sign": {"agree": 3, "disagree": 0}, "on_each_pair's_order": {"agree": 3, "disagree": 0}}, "LAK against r²SCAN": {"on_each_atom's_sign": {"agree": 3, "disagree": 0}, "on_each_pair's_order": {"agree": 3, "disagree": 0}, "mean_difference": 0.01, "mean_absolute_difference_as_percent_of_the_mean_size": 2.0, "mean_absolute_difference_in_changes_between_atoms_as_percent_of_their_mean_size": 4.3}, "PBEsol against r²SCAN": {"on_each_atom's_sign": {"agree": 3, "disagree": 0}, "on_each_pair's_order": {"agree": 3, "disagree": 0}, "mean_difference": 0.04, "mean_absolute_difference_as_percent_of_the_mean_size": 8.2, "mean_absolute_difference_in_changes_between_atoms_as_percent_of_their_mean_size": 11.4}}, "median minutes for one hole on 32 CPUs, with each functional starting from the last one's orbitals": {"PBEsol": 8.3, "r²SCAN": 5.0, "LAK": 4.8}, "run_times": ["single points of the ground state in VASP, in PBEsol, then r²SCAN, then LAK, 2 runs (259 to 260 atoms): 910 to 1,078 s each on 32 vCPUs (AMD EPYC, Intel Xeon).", "single points with a core hole in VASP, in PBEsol, then r²SCAN, then LAK, 13 runs (259 to 260 atoms): 802 to 1,702 s each on 32 vCPUs (AMD EPYC, Intel Xeon)."]}